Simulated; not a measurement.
{"formula": "K2PaNpN4", "space_group": "P2/m", "property": "magnetic ground state among collinear orders", "method": {"name": "r²SCAN", "program": "dft", "known_error": "On compounds of Ce, Yb and the actinides in our tests, it told rightly whether a magnet has a net moment or is an antiferromagnet in 29 of 41, and gave moments to 30 of 43 that have no magnetic order."}, "notes": ["The moments are spins alone, and a site's is that within a sphere whose radius is about 0.4 of its atom's shortest bond.", "A label such as N1 counts that element's sites, in the structure's order.", "The values with spin–orbit coupling rest on a further run, with no atom moved and the spins started along c. All the others leave it out. A small change in an actinide's spin doesn't show that the coupling matters little.", "Few compounds of Pa have been made, so a missing competing phase is likelier than usual.", "A partly filled 5f shell has several states in r²SCAN, and a calculation can end in one that is up to 0.1 eV per atom above the lowest, with another gap and another ranking of the magnetic orders.", "The moments on neptunium are the spins alone, without the orbital moment, which opposes the spin and is usually as large or larger. The real moments on neptunium, and their order, may be quite different, or they may vanish.", "r²SCAN puts the filled 5f levels of neptunium too high and the empty ones too low, so the real gap may be much wider than r²SCAN's.", "With spin–orbit coupling a gap in r²SCAN is usually too narrow, so it needn't be nearer the real one than the gap without."], "caution": "Some of these results are doubtful; see the notes after them.", "structure": {"cell": {"a": 6.064, "b": 3.647, "c": 6.615, "beta": 105.75}, "sites": [["K", "1a", 0, 0, 0], ["K", "1e", 0.5, 0.5, 0], ["Pa", "1f", 0, 0.5, 0.5], ["Np", "1g", 0.5, 0, 0.5], ["N", "2m", 0.2408, 0, 0.6607], ["N", "2n", 0.2642, 0.5, 0.3359]], "relaxed_in": "r²SCAN", "starting_structure": "a calculated one from the Alexandria database"}, "values": {"magnetic_order": "ferromagnetic", "kind_of_order_is_decided_in_this_method": false, "net_moment_μB_per_formula_unit": 2.0, "magnetisation_T": 0.17, "site_moments_μB": {"Np": 1.88, "N1": -0.1, "N2": -0.05}, "with_spin_orbit": {"sizes_of_spin_moments_μB": {"Np": 1.73}, "net_spin_moment_μB_per_formula_unit": 1.88}, "without_it_on_the_same_k_points": {"sizes_of_spin_moments_μB": {"Np": 1.88}, "net_spin_moment_μB_per_formula_unit": 2.0}, "list_of_orders": [{"order": "spins opposed in none of the Np–Np pairs at 3.65 Å, all at 6.06 Å and none at 6.62 Å", "energy_meV_per_magnetic_atom": -0.2}, {"order": "spins opposed in none of the Np–Np pairs at 3.65 Å, all at 6.06 Å and half at 6.62 Å", "energy_meV_per_magnetic_atom": -0.2}, {"order": "spins opposed in none of the Np–Np pairs at 3.65 Å, none at 6.06 Å and all at 6.62 Å", "energy_meV_per_magnetic_atom": -0.1}, {"order": "spins opposed in none of the Np–Np pairs at 3.65 Å, half at 6.06 Å and none at 6.62 Å", "energy_meV_per_magnetic_atom": -0.1}, {"order": "parallel spins", "energy_meV_per_magnetic_atom": 0}, {"order": "spins opposed in all of the Np–Np pairs at 3.65 Å, none at 6.06 Å and all at 6.62 Å", "energy_meV_per_magnetic_atom": 16.0}]}, "ground_state": {"method": "r²SCAN", "program": "dft", "energy_above_hull_meV_per_atom": 32}, "notes_on_the_results": {"notes": ["By their coarse meshes of k-points, the list's energies can be several meV off.", "The magnetic order is undecided, since the lowest states are too close to rank with confidence. One of them has opposed spins and no net moment, and the values are for another.", "No state is clearly lower than this one, of those found from 14 collinear starts. The list's distances and energies, per Np, are from rougher runs with fewer k-points, on the structure relaxed from parallel spins. With the full k-points, and relaxed only where that promised a gain, the best other state lies 0.2 meV per Np lower. That is so slight that parallel spins are shown by convention. The gap depends on the order: in r²SCAN and on the same k-points, another state, with opposed spins and no net moment, has a gap that is 0.15 eV wider. The list leaves out further states, from −0.1 up."]}}